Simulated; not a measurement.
{"material": "amorphous Hf₆₄Al₂₉Zr₇ oxide", "family": "amorphous high-κ oxides", "design": {"base": "Hf", "second": "Al", "second_percent": 29, "third": "Zr", "third_percent": 7, "fourth": null, "fourth_percent": 0, "nitrogen": 0}, "nominal_atomic_percent": {"Al": 10.16, "Hf": 22.42, "O": 64.97, "Zr": 2.45}, "method": "One cell of this glass, which learned potentials quenched from the melt and DFT then relaxed. One cell's values scatter about the glass's. Springs kept the hot anions from pairing. So fast a quench leaves more disorder than a real glass has, and the composition may really crystallise or unmix. VASP then calculated the cells in r²SCAN+rVV10 at one k-point, without spin. A cell counts as relaxed if no force is over 0.15 eV/Å. A learned potential proposes how the ions follow a strain or a field, and directions in which it slides are pinned. That can leave one cell's modulus a fifth too high. The moduli are Voigt's averages, an upper bound. Neighbours are counted within 1.32 times the cation's usual distance to its three nearest anions, and their means are over the cations. The mean bond length averages each kind of bond's median. The formation energy is from the elements' crystals and molecules, whose runs had their own cutoff and k-meshes, with no correction. The electrons' responses are plain r²SCAN's. The spectrum is of independent electrons on a finer mesh, with the empty bands raised by HSE06's shift. Tauc's line is fitted where α is 30,000 to 200,000 per cm, and no gap is given where it ends well below the cells' lowest transitions. The index is at 633 nm, from ε∞ in a finite field, with that spectrum's dispersion.", "check_against_measurements": {"summary": "Against measurements on dense films and bulk glasses of oxides and oxynitrides, this method's mean error, and its root-mean-square error in a change, were: density 1% low and 5% (45 cases); Young's modulus 18% low and 21% (29 cases); index 1% high and 3% (34 cases); dielectric constant κ 3% low and 37% (76 cases); Tauc gap 13% low and 23% (31 cases, and 1 with no value). Over amorphous materials of all sorts, they were 1% high and 2% for 50 bond lengths, and 1% high and 13% for 53 coordination numbers. No formation energy or thermal conductivity was compared.", "properties": {"density": {"bar": "met", "least_change_taken_as_resolved": "12%"}, "Young's modulus": {"bar": "missed, with an error in a change of 21% (23% among films), against a bar of 11% and 64% for predicting no change", "least_change_taken_as_resolved": "26%"}, "refractive index": {"bar": "missed, with an error in a change of 4.1% among films, against a bar of 3.5% and 19% for predicting no change", "least_change_taken_as_resolved": "7%"}, "dielectric constant κ": {"bar": "missed, with an error in a change of 37% (45% among films), against a bar of 15% and 90% for predicting no change", "least_change_taken_as_resolved": "57%"}, "Tauc gap": {"bar": "missed, with an error in a change of 23%, against a bar of 9% and 39% for predicting no change", "least_change_taken_as_resolved": "26%"}, "mean bond length": {"bar": "missed, with an error in a change of 2.7% among films, against a bar of 2% and 22% for predicting no change", "least_change_taken_as_resolved": "4%"}, "mean coordination number": {"bar": "missed, with an error in a change of 13% (15% among films), against a bar of 10% and 69% for predicting no change", "least_change_taken_as_resolved": "17%"}}}, "atoms_in_the_cell": {"Al": 10, "Hf": 22, "O": 65, "Zr": 3}, "density_g_per_cm3": 7.662, "youngs_modulus_gpa": 151.247, "mean_coordination": 5.971, "mean_bond_length_angstrom": 2.05, "formation_energy_ev_per_atom": -3.583, "bulk_modulus_gpa": 129.64, "shear_modulus_gpa": 57.924, "failures": [], "structure_from_the_learned_potential": {"cubic_cell_side_angstrom": 10.625, "positions_angstrom": {"Al": [[6.445, 6.699, 3.713], [5.151, 1.603, 6.187], [2.821, 1.862, 3.884], [6.254, 2.987, 8.959], [5.845, 1.962, 3.233], [10.122, 8.784, 6.67], [0.82, 5.216, 2.518], [8.933, 6.176, 1.476], [8.725, 3.523, 2.978], [1.105, 5.892, 10.279]], "Hf": [[6.426, 4.757, 1.041], [2.299, 0.131, 6.306], [3.559, 5.031, 5.099], [5.077, 8.497, 10.151], [0.808, 1.874, 1.23], [2.391, 2.703, 8.286], [7.719, 9.684, 2.489], [8.304, 2.019, 0.437], [10.469, 2.77, 5.79], [4.018, 5.185, 9.955], [1.114, 5.41, 7.429], [3.925, 7.993, 7.232], [4.289, 2.019, 0.34], [8.238, 8.689, 10.275], [1.35, 9.056, 9.512], [3.509, 7.014, 2.105], [5.187, 9.55, 4.58], [9.766, 0.915, 8.367], [9.412, 6.115, 5.116], [8.514, 4.944, 9.142], [1.555, 7.816, 4.801], [3.129, 10.116, 1.724]], "O": [[3.871, 0.725, 4.824], [9.636, 5.112, 3.044], [2.322, 2.102, 10.396], [0.418, 3.361, 7.623], [9.537, 2.217, 2.116], [4.973, 9.39, 8.348], [8.185, 2.848, 9.075], [6.282, 2.079, 10.509], [0.078, 7.092, 6.51], [10.441, 9.559, 8.201], [0.16, 6.27, 1.189], [7.456, 5.832, 4.833], [4.733, 6.25, 3.603], [8.254, 0.057, 0.768], [6.329, 4.728, 9.569], [4.329, 1.588, 2.345], [8.104, 10.343, 8.74], [0.275, 4.814, 5.504], [1.489, 7.148, 9.046], [7.257, 6.001, 2.299], [5.817, 2.622, 4.835], [8.765, 7.984, 1.794], [4.299, 6.853, 8.848], [7.004, 3.078, 2.39], [1.234, 1.002, 7.924], [1.174, 3.64, 1.928], [8.463, 8.501, 6.306], [3.248, 9.004, 5.36], [5.076, 6.51, 0.719], [3.142, 8.4, 0.412], [2.171, 4.691, 9.191], [8.327, 6.546, 10.419], [10.366, 7.44, 3.929], [4.594, 3.977, 1.012], [4.346, 3.193, 9.15], [4.371, 8.916, 2.753], [10.16, 1.68, 10.235], [8.709, 3.353, 4.744], [2.663, 4.153, 6.763], [6.221, 2.614, 7.272], [1.932, 8.498, 2.818], [1.295, 10.215, 0.709], [6.037, 0.066, 6.118], [1.428, 1.718, 5.151], [3.286, 3.494, 4.022], [2.489, 9.319, 7.811], [2.576, 5.812, 0.737], [8.456, 4.243, 0.7], [6.752, 8.409, 3.783], [2.588, 6.633, 6.207], [6.428, 0.316, 3.383], [5.251, 5.049, 6.083], [3.644, 1.499, 7.183], [9.622, 10.078, 2.989], [6.557, 8.9, 0.801], [0.712, 9.512, 5.596], [1.936, 0.945, 2.656], [10.425, 5.332, 9.154], [8.398, 5.016, 7.119], [4.312, 10.603, 0.172], [9.313, 1.382, 6.555], [5.553, 8.133, 6.075], [2.117, 6.03, 3.517], [6.9, 7.998, 8.955], [10.276, 8.602, 10.55]], "Zr": [[0.026, 8.794, 1.991], [6.935, 4.067, 5.929], [6.929, 9.295, 7.362]]}}, "structure_relaxed_by_dft": {"cubic_cell_side_angstrom": 10.61, "positions_angstrom": {"Al": [[6.422, 6.693, 3.713], [5.16, 1.589, 6.186], [2.81, 1.854, 3.881], [6.248, 2.983, 8.944], [5.828, 1.963, 3.22], [10.135, 8.786, 6.677], [0.784, 5.207, 2.542], [8.917, 6.169, 1.491], [8.689, 3.535, 2.976], [1.097, 5.867, 10.274]], "Hf": [[6.404, 4.773, 1.038], [2.301, 0.124, 6.301], [3.544, 5.017, 5.08], [5.071, 8.486, 10.134], [0.798, 1.863, 1.231], [2.384, 2.69, 8.272], [7.714, 9.679, 2.48], [8.293, 2.026, 0.43], [10.439, 2.78, 5.75], [4.012, 5.171, 9.93], [1.102, 5.4, 7.422], [3.935, 7.959, 7.208], [4.285, 2.016, 0.326], [8.244, 8.69, 10.251], [1.371, 9.036, 9.512], [3.488, 7.002, 2.093], [5.189, 9.531, 4.562], [9.773, 0.934, 8.343], [9.339, 6.242, 5.206], [8.485, 4.957, 9.134], [1.57, 7.808, 4.798], [3.131, 10.115, 1.73]], "O": [[3.867, 0.716, 4.815], [9.596, 5.118, 3.047], [2.317, 2.111, 10.39], [0.402, 3.314, 7.607], [9.506, 2.23, 2.108], [4.998, 9.36, 8.306], [8.179, 2.855, 9.057], [6.275, 2.072, 10.485], [0.152, 7.122, 6.537], [10.433, 9.55, 8.204], [0.161, 6.262, 1.197], [7.424, 5.821, 4.825], [4.711, 6.249, 3.596], [8.241, 0.056, 0.746], [6.308, 4.722, 9.55], [4.316, 1.564, 2.328], [8.108, 10.31, 8.678], [0.185, 4.853, 5.54], [1.48, 7.128, 9.048], [7.238, 6.007, 2.304], [5.795, 2.612, 4.828], [8.754, 7.984, 1.798], [4.293, 6.841, 8.836], [6.972, 3.088, 2.383], [1.256, 0.97, 7.942], [1.16, 3.634, 1.947], [8.503, 8.325, 6.273], [3.259, 8.985, 5.357], [5.063, 6.508, 0.712], [3.131, 8.396, 0.407], [2.163, 4.666, 9.176], [8.315, 6.548, 10.415], [10.351, 7.462, 3.941], [4.58, 3.969, 1.005], [4.343, 3.183, 9.125], [4.373, 8.903, 2.74], [10.144, 1.683, 10.218], [8.661, 3.317, 4.731], [2.628, 4.138, 6.733], [6.228, 2.605, 7.262], [1.948, 8.488, 2.818], [1.297, 10.217, 0.711], [6.049, 0.049, 6.108], [1.434, 1.726, 5.153], [3.285, 3.482, 3.992], [2.502, 9.28, 7.802], [2.574, 5.803, 0.727], [8.431, 4.252, 0.698], [6.754, 8.399, 3.772], [2.604, 6.612, 6.196], [6.415, 0.321, 3.375], [5.228, 5.033, 6.074], [3.652, 1.494, 7.174], [9.619, 10.097, 2.98], [6.554, 8.887, 0.79], [0.72, 9.515, 5.592], [1.919, 0.936, 2.666], [10.405, 5.309, 9.144], [8.366, 5.053, 7.115], [4.31, 10.58, 0.152], [9.328, 1.356, 6.518], [5.569, 8.092, 6.043], [2.09, 6.023, 3.522], [6.909, 7.966, 8.929], [10.271, 8.591, 10.541]], "Zr": [[0.032, 8.787, 2.007], [6.925, 4.059, 5.91], [6.934, 9.225, 7.329]]}}, "run_times": ["melt and quench on the learned potential PET-MAD-S 1.6 (with VASP's single points, to correct its pressure), 6 runs (97 to 100 atoms): 6,585 to 10,537 s each on 4 vCPUs (AMD EPYC).", "r²SCAN+rVV10 relaxation in VASP, 6 runs (97 to 100 atoms): 393 to 998 s each on 16 vCPUs (AMD EPYC, Intel Xeon).", "r²SCAN response to a field in VASP, 4 runs (97 to 100 atoms): 861 to 1,939 s each on 16 vCPUs (AMD EPYC, Intel Xeon).", "r²SCAN+rVV10 force constants in VASP, 4 runs (97 to 100 atoms): 506 to 724 s each on 16 vCPUs (AMD EPYC, Intel Xeon).", "r²SCAN+rVV10 elastic constants in VASP, 5 runs (97 to 100 atoms): 1,069 to 1,395 s each on 16 vCPUs (AMD EPYC, Intel Xeon).", "HSE06 levels in VASP, 4 runs (97 to 100 atoms): 140 to 329 s each on 16 vCPUs (AMD EPYC, Intel Xeon).", "r²SCAN optical spectrum in VASP, 4 runs (97 to 100 atoms): 426 to 978 s each on 16 vCPUs (AMD EPYC, Intel Xeon).", "r²SCAN+rVV10 elastic constants in VASP, with no result: 1,427 s on 16 vCPUs (AMD EPYC)."]}